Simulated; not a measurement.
{"material": "amorphous Ta₆₁Hf₃₉ oxide", "family": "amorphous high-κ oxides", "design": {"base": "Ta", "second": "Hf", "second_percent": 39, "third": null, "third_percent": 0, "fourth": null, "fourth_percent": 0, "nitrogen": 0}, "nominal_atomic_percent": {"Hf": 11.8, "O": 69.74, "Ta": 18.46}, "method": "One cell of this glass, which learned potentials quenched from the melt and DFT then relaxed. One cell's values scatter about the glass's. Springs kept the hot anions from pairing. So fast a quench leaves more disorder than a real glass has, and the composition may really crystallise or unmix. VASP then calculated the cells in r²SCAN+rVV10 at one k-point, without spin. A cell counts as relaxed if no force is over 0.15 eV/Å. A learned potential proposes how the ions follow a strain or a field, and directions in which it slides are pinned. That can leave one cell's modulus a fifth too high. The moduli are Voigt's averages, an upper bound. Neighbours are counted within 1.32 times the cation's usual distance to its three nearest anions, and their means are over the cations. The mean bond length averages each kind of bond's median. The formation energy is from the elements' crystals and molecules, whose runs had their own cutoff and k-meshes, with no correction. The electrons' responses are plain r²SCAN's. The spectrum is of independent electrons on a finer mesh, with the empty bands raised by HSE06's shift. Tauc's line is fitted where α is 30,000 to 200,000 per cm, and no gap is given where it ends well below the cells' lowest transitions. The index is at 633 nm, from ε∞ in a finite field, with that spectrum's dispersion.", "check_against_measurements": {"summary": "Against measurements on dense films and bulk glasses of oxides and oxynitrides, this method's mean error, and its root-mean-square error in a change, were: density 1% low and 5% (45 cases); Young's modulus 18% low and 21% (29 cases); index 1% high and 3% (34 cases); dielectric constant κ 3% low and 37% (76 cases); Tauc gap 13% low and 23% (31 cases, and 1 with no value). Over amorphous materials of all sorts, they were 1% high and 2% for 50 bond lengths, and 1% high and 13% for 53 coordination numbers. No formation energy or thermal conductivity was compared.", "properties": {"density": {"bar": "met", "least_change_taken_as_resolved": "12%"}, "Young's modulus": {"bar": "missed, with an error in a change of 21% (23% among films), against a bar of 11% and 64% for predicting no change", "least_change_taken_as_resolved": "26%"}, "refractive index": {"bar": "missed, with an error in a change of 4.1% among films, against a bar of 3.5% and 19% for predicting no change", "least_change_taken_as_resolved": "7%"}, "dielectric constant κ": {"bar": "missed, with an error in a change of 37% (45% among films), against a bar of 15% and 90% for predicting no change", "least_change_taken_as_resolved": "57%"}, "Tauc gap": {"bar": "missed, with an error in a change of 23%, against a bar of 9% and 39% for predicting no change", "least_change_taken_as_resolved": "26%"}, "mean bond length": {"bar": "missed, with an error in a change of 2.7% among films, against a bar of 2% and 22% for predicting no change", "least_change_taken_as_resolved": "4%"}, "mean coordination number": {"bar": "missed, with an error in a change of 13% (15% among films), against a bar of 10% and 69% for predicting no change", "least_change_taken_as_resolved": "17%"}}}, "atoms_in_the_cell": {"Hf": 12, "O": 69, "Ta": 18}, "density_g_per_cm3": 7.967, "youngs_modulus_gpa": 113.039, "mean_coordination": 5.8, "mean_bond_length_angstrom": 2.019, "formation_energy_ev_per_atom": -3.274, "static_dielectric_constant": 15.112, "refractive_index": 2.057, "tauc_gap_ev": 4.888, "bulk_modulus_gpa": 102.521, "shear_modulus_gpa": 42.94, "electronic_dielectric_constant": 4.083, "hse06_gap_between_levels_at_gamma_ev": 4.866, "failures": [], "structure_from_the_learned_potential": {"cubic_cell_side_angstrom": 11.129, "positions_angstrom": {"Hf": [[10.377, 4.169, 4.426], [8.377, 3.633, 1.63], [3.987, 5.79, 9.167], [2.855, 5.282, 3.521], [9.933, 9.593, 4.045], [6.253, 1.172, 0.157], [10.224, 0.956, 6.757], [9.863, 3.05, 9.887], [1.763, 2.326, 8.229], [0.703, 7.192, 4.873], [1.738, 8.193, 10.274], [7.21, 10.941, 5.925]], "O": [[6.747, 2.584, 1.376], [8.271, 1.579, 10.428], [10.111, 2.618, 0.781], [10.176, 1.346, 8.812], [0.602, 4.91, 0.684], [10.949, 10.238, 7.495], [5.244, 7.391, 8.686], [7.959, 6.903, 9.936], [6.799, 9.029, 7.029], [9.557, 7.939, 5.681], [5.314, 0.376, 6.621], [5.575, 1.752, 9.414], [10.632, 7.735, 3.249], [0.768, 5.528, 3.45], [6.383, 10.902, 1.621], [4.199, 2.097, 4.906], [7.744, 9.334, 4.671], [0.563, 2.753, 3.691], [5.708, 10.658, 4.256], [7.064, 5.14, 2.255], [2.581, 7.083, 4.352], [3.876, 9.428, 1.677], [6.779, 6.827, 4.858], [2.773, 0.828, 9.095], [8.393, 4.583, 4.914], [1.008, 1.393, 6.734], [1.968, 6.406, 9.058], [10.881, 11.082, 2.906], [9.223, 2.457, 3.124], [7.861, 6.218, 7.427], [5.883, 4.949, 9.525], [3.932, 5.235, 7.301], [11.011, 5.527, 5.932], [1.516, 1.657, 1.224], [1.906, 10.016, 0.147], [3.167, 4.213, 10.292], [0.648, 9.28, 5.019], [6.202, 7.951, 2.506], [10.955, 7.686, 9.469], [4.183, 0.894, 0.513], [4.854, 4.86, 4.273], [2.836, 3.993, 1.961], [2.182, 9.192, 8.586], [8.25, 0.267, 7.624], [9.808, 10.017, 10.697], [4.363, 6.355, 2.229], [9.684, 4.985, 2.566], [1.078, 7.449, 0.945], [8.244, 3.557, 8.202], [2.885, 10.524, 6.091], [0.795, 2.88, 9.956], [9.478, 7.217, 0.848], [3.684, 2.497, 7.431], [4.87, 10.101, 8.846], [3.561, 7.295, 10.797], [9.865, 2.846, 6.05], [7.392, 1.772, 5.5], [8.671, 9.65, 2.384], [8.439, 4.336, 10.767], [6.014, 8.42, 11.015], [1.447, 4.238, 7.652], [9.343, 11.094, 5.265], [6.977, 10.664, 10.132], [1.045, 7.56, 6.888], [8.314, 9.074, 8.954], [2.578, 4.231, 5.144], [3.016, 0.144, 3.239], [10.28, 5.001, 8.909], [6.072, 3.929, 6.426]], "Ta": [[10.91, 6.417, 1.827], [7.872, 3.392, 6.237], [10.861, 1.726, 2.416], [6.25, 8.877, 9.106], [1.899, 3.634, 0.398], [8.735, 11.105, 9.488], [4.014, 0.295, 4.838], [2.764, 0.081, 1.287], [4.656, 7.938, 1.068], [7.642, 5.201, 9.187], [5.982, 6.042, 3.337], [4.178, 3.829, 6.066], [4.482, 0.792, 8.341], [1.388, 9.506, 6.925], [6.91, 9.693, 2.867], [9.413, 8.157, 10.328], [0.515, 5.767, 7.873], [7.827, 7.617, 6.189]]}}, "structure_relaxed_by_dft": {"cubic_cell_side_angstrom": 11.067, "positions_angstrom": {"Hf": [[10.326, 4.173, 4.404], [8.345, 3.625, 1.657], [4.014, 5.776, 9.119], [2.804, 5.271, 3.555], [9.824, 9.526, 3.955], [6.325, 1.12, 0.034], [10.1, 0.96, 6.578], [9.85, 3.056, 9.854], [1.53, 2.142, 8.215], [0.706, 7.24, 4.926], [1.727, 8.148, 10.167], [7.12, 10.906, 5.834]], "O": [[6.801, 2.502, 1.276], [8.418, 1.501, 10.226], [10.066, 2.616, 0.806], [10.366, 1.51, 8.6], [0.652, 4.894, 0.759], [10.542, 10.171, 7.676], [5.249, 7.367, 8.605], [7.872, 6.896, 9.894], [6.769, 9.052, 6.973], [9.485, 7.862, 5.547], [5.261, 0.405, 6.577], [5.556, 1.753, 9.286], [10.681, 7.778, 3.209], [0.746, 5.539, 3.487], [6.408, 10.815, 1.51], [4.082, 2.063, 4.877], [7.665, 9.267, 4.602], [0.599, 2.758, 3.705], [5.654, 10.605, 4.176], [6.972, 5.034, 2.29], [2.581, 7.086, 4.399], [3.93, 9.401, 1.709], [6.638, 6.809, 4.88], [2.701, 0.857, 9.158], [8.335, 4.6, 4.912], [1.031, 0.861, 6.689], [2.003, 6.376, 8.961], [10.799, 11.013, 2.861], [9.212, 2.485, 3.156], [7.829, 6.194, 7.382], [5.876, 4.911, 9.475], [3.868, 5.157, 7.291], [10.966, 5.536, 5.942], [1.549, 1.656, 1.242], [1.963, 9.942, 0.148], [3.244, 4.27, 10.334], [0.545, 9.351, 5.077], [6.19, 7.841, 2.464], [10.897, 7.522, 9.384], [4.255, 0.871, 0.485], [4.766, 4.808, 4.317], [2.858, 3.923, 2.054], [2.045, 9.306, 8.557], [8.222, 0.392, 7.501], [9.898, 9.901, 10.586], [4.288, 6.325, 2.246], [9.625, 5.006, 2.58], [1.063, 7.441, 0.887], [8.198, 3.523, 8.15], [2.911, 10.355, 6.085], [0.84, 2.884, 10.003], [9.401, 7.132, 0.87], [3.469, 2.403, 7.374], [4.878, 10.07, 8.855], [3.551, 7.298, 10.699], [9.853, 2.859, 6.013], [7.345, 1.793, 5.383], [8.604, 9.518, 2.3], [8.404, 4.31, 10.732], [6.005, 8.407, 10.957], [1.301, 4.1, 7.682], [9.206, 11.057, 5.124], [7.126, 10.585, 9.962], [0.946, 7.644, 6.915], [8.368, 8.966, 8.817], [2.462, 4.218, 5.173], [2.938, 0.11, 3.219], [10.16, 5.008, 8.9], [5.977, 3.843, 6.421]], "Ta": [[10.877, 6.405, 1.838], [7.781, 3.388, 6.208], [10.847, 1.729, 2.408], [6.287, 8.837, 9.049], [1.97, 3.626, 0.448], [8.915, 10.97, 9.261], [3.945, 0.245, 4.815], [2.81, 0.082, 1.262], [4.64, 7.888, 1.058], [7.638, 5.172, 9.141], [5.895, 5.972, 3.356], [4.056, 3.742, 6.057], [4.391, 0.783, 8.293], [1.182, 9.686, 6.957], [6.836, 9.609, 2.797], [9.395, 8.07, 10.285], [0.494, 5.746, 7.858], [7.767, 7.598, 6.143]]}}, "run_times": ["melt and quench on the learned potential PET-MAD-S 1.6 (with VASP's single points, to correct its pressure), 6 runs (96 to 99 atoms): 3,918 to 8,851 s each on 4 vCPUs (AMD EPYC, Intel Xeon).", "r²SCAN+rVV10 relaxation in VASP, 6 runs (96 to 99 atoms): 338 to 1,571 s each on 16 vCPUs (AMD EPYC, Intel Xeon).", "r²SCAN response to a field in VASP, 4 runs (96 to 99 atoms): 1,379 to 2,959 s each on 16 vCPUs (AMD EPYC, Intel Xeon).", "r²SCAN+rVV10 force constants in VASP, 4 runs (96 to 99 atoms): 521 to 605 s each on 16 vCPUs (AMD EPYC, Intel Xeon).", "r²SCAN+rVV10 elastic constants in VASP, 6 runs (96 to 99 atoms): 756 to 2,000 s each on 16 vCPUs (AMD EPYC, Intel Xeon).", "HSE06 levels in VASP, 4 runs (96 to 99 atoms): 270 to 343 s each on 16 vCPUs (AMD EPYC, Intel Xeon).", "r²SCAN optical spectrum in VASP, 4 runs (96 to 99 atoms): 455 to 3,308 s each on 16 vCPUs (AMD EPYC, Intel Xeon).", "r²SCAN response to a field in VASP (again, by damped steps, as the Born charges had missed their sum rule) (96 atoms): 2,935 s on 16 vCPUs (AMD EPYC)."]}